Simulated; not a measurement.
{"formula": "CaAl2SiO6", "space_group": "Cc", "property": "spin–orbit splittings at the band edges", "method": {"name": "r²SCAN with spin–orbit coupling", "program": "dft", "known_error": "In our tests on 11 semiconductors with no atom heavier than tellurium, r²SCAN's split-off energies were typically 5% under the measured ones (in Carrier and Wei, arXiv:cond-mat/0403409), while its gaps are usually too narrow, and its spin splittings have had only one test against measurement (Sakano et al., arXiv:1205.3005)."}, "notes": ["The bands, and so the gap, were made self-consistent with spin–orbit coupling, with no atom moved.", "Coordinates of k are in the reciprocal axes of the conventional cell.", "The remaining notes are on the crystal's structure and ground state.", "The gap in r²SCAN is typically 20 to 30% too narrow, by our tests."], "caution": "The crystal's structure or ground state is in some doubt; see the notes after the results.", "values": {"r²SCAN_gap_without_the_coupling_eV": 5.61, "r²SCAN_gap_with_the_coupling_eV": 5.61, "valence_top_at": "near k = (0.99, 0.05, 0)", "conduction_bottom_at": "Γ", "valence_spin_splitting_meV": 1, "valence_spin_splitting_coefficient_α_eV_Å": "under 0.05", "conduction_spin_splitting_meV": 0, "conduction_spin_splitting_coefficient_α_eV_Å": "under 0.05"}, "structure": {"cell": {"a": 9.631, "b": 8.632, "c": 5.268, "beta": 105.91}, "sites": [["Ca", "4a", 0, 0.1865, 0], ["Al", "4a", 0.0081, 0.4107, 0.5208], ["Al", "4a", 0.2971, 0.402, 0.9696], ["Si", "4a", 0.2223, 0.0963, 0.5419], ["O", "4a", 0.1065, 0.4266, 0.8833], ["O", "4a", 0.1402, 0.2575, 0.4626], ["O", "4a", 0.1625, 0.0111, 0.7714], ["O", "4a", 0.3736, 0.4742, 0.733], ["O", "4a", 0.3719, 0.2226, 0.0802], ["O", "4a", 0.3973, 0.0897, 0.634]], "relaxed_in": "r²SCAN", "starting_structure": "a calculated one from the Materials Project"}, "ground_state": {"method": "r²SCAN", "program": "dft", "energy_above_hull_meV_per_atom": 56, "magnetic_order": "none"}, "notes_on_the_results": {"notes": ["Without the coupling, neither edge is a threefold level that lies clear of the other bands, so no split-off energy is given.", "Spins at the valence edge: the band's two branches lie 1.1 meV apart. The edge lies 0.039 Å⁻¹ from the zone-boundary point k = (1, 0, 0), where time reversal makes them meet, and under 1 meV higher than the band there. Near that point they have no splitting that is linear in k, or one with a coefficient under 0.05 eV Å.", "Spins at the conduction edge: the band's two branches lie within 1 meV of each other. Near Γ they have no splitting that is linear in k, or one with a coefficient under 0.05 eV Å.", "The remaining notes are on the crystal's structure and ground state.", "Another structure of this formula, one from the Materials Project in space group C2, lies 36 meV per atom below the crystal."]}, "run_times": {"this_property": ["r²SCAN+SOC single point with band energies (20 atoms, 45 k-points, with a search for the band edges over many further k-points): 5.7 min on 16 vCPUs (Intel Xeon)."]}}